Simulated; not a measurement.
{"material": "PbZrO₃/LaSc₀.₇₅In₀.₂₅O₃ on PbZrO₃(001)", "family": "junctions of perovskite oxides", "design": {"substrate": "PbZrO3", "face": "001", "first": "PbZrO3", "second": "LaSc0.75In0.25O3"}, "junction": "PbZrO₃/LaSc₀.₇₅In₀.₂₅O₃ on PbZrO₃(001)", "structure": "perovskite", "substrate": "PbZrO₃", "face": "(001)", "method": {"program": "dft", "version": "0.2.0 for most permittivities and relaxations of superlattices", "settings": "PAW at 520 eV. Each layer is relaxed in r²SCAN as a strained bulk crystal. Its band edges are those of a dielectric-dependent hybrid, which is PBE0 with its share of exact exchange set once to the inverse of the layer's electronic permittivity in r²SCAN. r²SCAN adds the shifts from a finer k-mesh and from spin–orbit coupling. The potentials at the atoms of an r²SCAN superlattice line up the two layers, whose middles are held while the interfaces relax, and the barriers are the mean of its two interfaces'."}, "check_against_measurements": {"summary": "The barrier for holes was compared with five measured junctions (Schafranek et al., 2011; Treske et al., 2015; Baniecki et al., 2017; Kim et al., 2019; Hoffmann et al., 2026), which are too few for a verdict. Two of the five are photoemission values that their authors think 0.3 and 0.4 eV too small, and two more junctions were left out since laboratories disagree. Its mean error was 0.58 eV in a value, more than the measured values' mean size of 0.34 eV, and 0.43 eV in a change between two junctions, which beats predicting no change (0.73 eV) only through one of the five. Two barriers calculated as 1.1 eV were measured as 0.16 and 0.30 eV, and one calculated as −0.54 eV as 0.15 eV. HSE06, which hadn't been chosen beforehand, did better on the same five, with 0.37 eV in a value and 0.16 eV in a change. The barrier for electrons did worse than predicting no change, with a mean error of 1.2 eV on six junctions, whose values were derived from valence offsets and gaps, or from tunnelling fits that their authors call underestimates (Kim et al., 2017 and 2019; Cho et al., 2021). Alloys and the gaps are unchecked.", "properties": {"barrier for holes": {"bar": "missed, with too few cases, an error in a change of 0.43 eV, against a bar of 0.35 and 0.73 for predicting no change, and an error in a value of 0.58 eV, against a bar of 0.17", "least_change_taken_as_resolved": "0.75 eV"}}, "failed": {"barrier for electrons": "an error in a change of 0.83 eV, against a bar of 0.13 and 0.27 for predicting no change"}}, "warnings": "An alloy is one small ordered cell, the interfaces are undoped, and the atoms don't vibrate. Whether a layer could be grown, or would relax its strain, separate or take another structure, is untested. Each bulk layer keeps a centre of inversion, so a ferroelectric is calculated unpolarised. The superlattice's free planes can polarise. In five junctions with a titanate, barring their moves in the plane changed the r²SCAN line-up by up to 0.05 eV. Relaxed in the DFT code's r²SCAN, eleven alloys' lattice constants lay from 0.1% below to 0.8% above the interpolated ones, so an alloy's strains can be out by that much. Two B cations in equal amounts are in rock-salt order, whose gap may be far from a random alloy's. The layers share an AO plane at one interface and a BO₂ plane at the other, and the barriers are the mean of the two. Those planes leave no charge even where the cations' valences differ, so any electron gas is left out.", "definitions": "The barrier for electrons is the second layer's conduction edge less the first's, and that for holes is the first's valence edge less the second's. Of the four methods, the last is the result, and the only one that the check against measurements speaks of. The substrate only sets the lattice in the plane. Strain is positive under tension, against a lattice that in an alloy is interpolated linearly between calculated ones.", "barriers_from_the_first_layer_into_the_second_eV": {"r²SCAN": {"electrons": 1.035, "holes": 0.335}, "HSE06": {"electrons": 1.577, "holes": 0.575}, "dielectric-dependent hybrid": {"electrons": 1.681, "holes": 0.781}, "that hybrid with spin–orbit coupling": {"electrons": 2.029, "holes": 0.768}}, "calculated_alignment": "straddling (type I)", "layers": [{"material": "PbZrO₃", "is_an_ordered_model_of_an_alloy": false, "strains_along_the_cell_vectors_in_the_plane_percent": [0.0, 0.0], "principal_strains_in_the_plane_percent": [0.0, 0.0], "strain_along_the_growth_percent": -0.1, "mean_bonds_A": {"Zr–O": 2.107}, "mean_B_O_B_angles_degrees": {"in the plane": 157.4, "across the plane": 157.4}, "electronic_permittivity_r2scan": 5.93, "share_of_exact_exchange": 0.169, "orbitals_of_the_edges_r2scan": {"valence": {"O 2p": 0.764, "Pb 6s": 0.226, "Pb 6p": 0.005}, "conduction": {"O 2s": 0.13, "O 2p": 0.056, "Zr 4s": 0.01, "Zr 5s": 0.012, "Zr 4d": 0.181, "Pb 6p": 0.611}}, "gap_eV": {"r²SCAN": 3.12, "HSE06": 3.706, "dielectric-dependent hybrid": 3.826, "that hybrid with spin–orbit coupling": 3.495}, "structure_before_relaxing_A": {"symbols": ["O", "O", "O", "O", "O", "O", "O", "O", "O", "O", "O", "O", "Zr", "Zr", "Zr", "Zr", "Pb", "Pb", "Pb", "Pb"], "cell": [[5.846, 0.0, 0.0], [0.0, 5.846, 0.0], [0.0, 0.0, 8.267]], "positions": [[1.31535, 1.60765, -0.206687], [4.23835, 1.31535, 0.206687], [1.60765, 4.53065, -0.206687], [4.53065, 4.23835, 0.206687], [0.292283, 0.0, 2.06675], [2.630717, 2.923, 2.06675], [1.31535, 1.60765, 4.340187], [4.23835, 1.31535, 3.926813], [1.60765, 4.53065, 4.340187], [4.53065, 4.23835, 3.926813], [-0.292283, 0.0, 6.20025], [3.215283, 2.923, 6.20025], [0.0, 0.0, 0.0], [2.923, 2.923, 0.0], [0.0, 0.0, 4.1335], [2.923, 2.923, 4.1335], [2.923, 0.0, 2.06675], [0.0, 2.923, 2.06675], [2.923, 0.0, 6.20025], [0.0, 2.923, 6.20025]]}, "structure_after_relaxing_A": {"symbols": ["O", "O", "O", "O", "O", "O", "O", "O", "O", "O", "O", "O", "Zr", "Zr", "Zr", "Zr", "Pb", "Pb", "Pb", "Pb"], "cell": [[5.846, 0.0, 0.0], [0.0, 5.846, 0.0], [0.0, 0.0, 8.258414]], "positions": [[1.268742, 1.652184, 7.945999], [4.191742, 1.270816, 0.312415], [1.654258, 4.575184, 7.945999], [4.577258, 4.193816, 0.312415], [0.409885, 0.046191, 2.064603], [2.513115, 2.969191, 2.064603], [1.268742, 1.652184, 4.441622], [4.191742, 1.270816, 3.816792], [1.654258, 4.575184, 4.441622], [4.577258, 4.193816, 3.816792], [5.436115, -0.046191, 6.19381], [3.332885, 2.876809, 6.19381], [0.0, -0.0, 0.0], [2.923, 2.923, 0.0], [0.0, -0.0, 4.129207], [2.923, 2.923, 4.129207], [2.966443, -0.073087, 2.064603], [-0.043443, 2.849913, 2.064603], [2.879557, 0.073087, 6.19381], [0.043443, 2.996087, 6.19381]]}}, {"material": "LaSc₀.₇₅In₀.₂₅O₃", "is_an_ordered_model_of_an_alloy": true, "strains_along_the_cell_vectors_in_the_plane_percent": [1.51, 1.51], "principal_strains_in_the_plane_percent": [1.51, 1.51], "strain_along_the_growth_percent": -1.33, "mean_bonds_A": {"In–O": 2.173, "Sc–O": 2.122}, "mean_B_O_B_angles_degrees": {"in the plane": 148.6, "across the plane": 144.4}, "electronic_permittivity_r2scan": 4.57, "share_of_exact_exchange": 0.219, "orbitals_of_the_edges_r2scan": {"valence": {"O 2p": 0.941, "In 4d": 0.013, "Sc 3d": 0.006, "La 5p": 0.021, "La 5d": 0.011}, "conduction": {"O 2p": 0.026, "Sc 3d": 0.603, "La 5d": 0.076, "La 4f": 0.292}}, "gap_eV": {"r²SCAN": 4.489, "HSE06": 5.858, "dielectric-dependent hybrid": 6.289, "that hybrid with spin–orbit coupling": 6.292}, "structure_before_relaxing_A": {"symbols": ["O", "O", "O", "O", "O", "O", "O", "O", "O", "O", "O", "O", "In", "Sc", "Sc", "Sc", "La", "La", "La", "La"], "cell": [[5.846, 0.0, 0.0], [0.0, 5.846, 0.0], [0.0, 0.0, 8.072054]], "positions": [[1.31535, 1.60765, -0.201788], [4.23835, 1.31535, 0.201788], [1.60765, 4.53065, -0.201788], [4.53065, 4.23835, 0.201788], [0.29232, 0.0, 2.018013], [2.63068, 2.923, 2.018013], [1.31535, 1.60765, 4.237815], [4.23835, 1.31535, 3.834239], [1.60765, 4.53065, 4.237815], [4.53065, 4.23835, 3.834239], [-0.29232, 0.0, 6.05404], [3.21532, 2.923, 6.05404], [0.0, 0.0, 0.0], [2.923, 2.923, 0.0], [0.0, 0.0, 4.036027], [2.923, 2.923, 4.036027], [2.923, 0.0, 2.018013], [0.0, 2.923, 2.018013], [2.923, 0.0, 6.05404], [0.0, 2.923, 6.05404]]}, "structure_after_relaxing_A": {"symbols": ["O", "O", "O", "O", "O", "O", "O", "O", "O", "O", "O", "O", "In", "Sc", "Sc", "Sc", "La", "La", "La", "La"], "cell": [[5.846, 0.0, 0.0], [0.0, 5.846, 0.0], [0.00079, -0.003294, 8.036931]], "positions": [[1.203847, 1.773755, 7.601319], [4.071547, 1.194132, 0.44386], [1.775243, 4.648574, 7.593071], [4.642942, 4.068951, 0.435613], [0.616472, 0.217067, 2.042985], [2.32235, 3.134046, 2.014244], [1.209195, 1.723493, 4.447426], [4.132902, 1.197009, 3.596653], [1.713888, 4.645696, 4.440279], [4.637595, 4.119213, 3.589505], [5.230317, -0.220361, 5.993946], [3.52444, 2.708659, 6.022688], [-0.0, 0.0, 0.0], [2.923, 2.923, 0.0], [0.000395, -0.001647, 4.018466], [2.923395, 2.921353, 4.018466], [2.981792, -0.258467, 2.023447], [-0.047134, 2.669625, 2.020025], [2.864997, 0.255172, 6.013484], [0.047923, 3.173081, 6.016907]]}}], "superlattice": {"thicknesses_A": {"LaSc₀.₇₅In₀.₂₅O₃": 22.1, "PbZrO₃": 26.8}, "atoms_held": [1, 3, 6, 8, 11, 14, 17, 20, 23, 26, 29, 31, 34, 36, 39, 42, 45, 48, 51, 53, 56, 59, 63, 66, 70, 73, 76, 79, 82, 85, 89, 92, 95, 98, 102, 105, 108, 111, 115, 118], "structure_before_relaxing_A": {"symbols": ["O", "O", "O", "O", "O", "O", "O", "O", "O", "O", "O", "O", "O", "O", "O", "O", "O", "O", "O", "O", "O", "O", "O", "O", "O", "O", "O", "O", "O", "O", "O", "O", "O", "In", "In", "In", "Sc", "Sc", "Sc", "Sc", "Sc", "Sc", "Sc", "Sc", "La", "La", "La", "La", "La", "La", "La", "La", "La", "La", "La", "O", "O", "O", "O", "O", "O", "O", "O", "O", "O", "O", "O", "O", "O", "O", "O", "O", "O", "O", "O", "O", "O", "O", "O", "O", "O", "O", "O", "O", "O", "O", "O", "O", "O", "O", "O", "O", "O", "O", "Zr", "Zr", "Zr", "Zr", "Zr", "Zr", "Zr", "Zr", "Zr", "Zr", "Zr", "Zr", "Zr", "Pb", "Pb", "Pb", "Pb", "Pb", "Pb", "Pb", "Pb", "Pb", "Pb", "Pb", "Pb", "Pb"], "cell": [[5.846, 0.0, 0.0], [0.0, 5.846, 0.0], [0.002172, -0.009058, 48.941406]], "positions": [[1.20523, 1.767991, 48.505794], [1.203847, 1.773755, 7.601319], [1.204637, 1.770461, 15.63825], [4.072337, 1.190838, 8.480791], [4.073127, 1.187544, 16.517722], [1.776626, 4.64281, 48.497546], [1.775243, 4.648574, 7.593071], [1.776033, 4.64528, 15.630002], [4.643732, 4.065657, 8.472544], [4.644522, 4.062363, 16.509475], [0.616472, 0.217067, 2.042985], [0.617262, 0.213773, 10.079916], [0.618052, 0.210479, 18.116847], [2.32235, 3.134046, 2.014244], [2.32314, 3.130752, 10.051175], [2.32393, 3.127458, 18.088106], [1.209195, 1.723493, 4.447426], [1.209985, 1.720199, 12.484357], [1.210775, 1.716905, 20.521288], [4.132902, 1.197009, 3.596653], [4.133692, 1.193715, 11.633584], [4.134482, 1.190421, 19.670515], [1.713888, 4.645696, 4.440279], [1.714678, 4.642402, 12.47721], [1.715468, 4.639108, 20.514141], [4.637595, 4.119213, 3.589505], [4.638385, 4.115919, 11.626436], [4.639175, 4.112625, 19.663367], [5.230317, 5.625639, 5.993946], [5.231107, 5.622345, 14.030877], [3.52444, 2.708659, 6.022688], [3.52523, 2.705365, 14.059619], [3.52602, 2.702071, 22.09655], [0.0, 0.0, -0.0], [0.00079, 5.842706, 8.036931], [0.00158, 5.839412, 16.073862], [2.92379, 2.919706, 8.036931], [2.92458, 2.916412, 16.073862], [0.000395, 5.844353, 4.018466], [0.001185, 5.841059, 12.055397], [0.001975, 5.837765, 20.092328], [2.923395, 2.921353, 4.018466], [2.924185, 2.918059, 12.055397], [2.924975, 2.914765, 20.092328], [2.981792, 5.587533, 2.023447], [2.982582, 5.584239, 10.060378], [2.983372, 5.580945, 18.097309], [5.798866, 2.669625, 2.020025], [5.799656, 2.666331, 10.056956], [5.800446, 2.663037, 18.093887], [2.864997, 0.255172, 6.013484], [2.865787, 0.251878, 14.050415], [0.047923, 3.173081, 6.016907], [0.048713, 3.169787, 14.053838], [0.049503, 3.166493, 22.090769], [1.270914, 1.643126, 23.853749], [1.270914, 1.643126, 32.112163], [1.270914, 1.643126, 40.370577], [4.193914, 1.261757, 24.478579], [4.193915, 1.261758, 32.736993], [4.193915, 1.261758, 40.995407], [4.191742, 1.270816, 0.312415], [1.656431, 4.566126, 23.853749], [1.656431, 4.566126, 32.112163], [1.656431, 4.566126, 40.370577], [4.579431, 4.184758, 24.478579], [4.579431, 4.184758, 32.736993], [4.579431, 4.184758, 40.995407], [4.577258, 4.193816, 0.312415], [0.412058, 0.037132, 26.230767], [0.412058, 0.037132, 34.489181], [0.412058, 0.037132, 42.747595], [2.515288, 2.960133, 26.230767], [2.515288, 2.960133, 34.489181], [2.515288, 2.960133, 42.747595], [1.270914, 1.643126, 28.607786], [1.270914, 1.643126, 36.8662], [1.270914, 1.643126, 45.124614], [4.193914, 1.261757, 27.982956], [4.193914, 1.261758, 36.24137], [4.193914, 1.261757, 44.499784], [1.656431, 4.566126, 28.607786], [1.656431, 4.566126, 36.8662], [1.656431, 4.566126, 45.124614], [4.579431, 4.184758, 27.982956], [4.579431, 4.184758, 36.24137], [4.579431, 4.184758, 44.499784], [5.438288, 5.790751, 22.10156], [5.438288, 5.790751, 30.359974], [5.438288, 5.790751, 38.618388], [5.438288, 5.790751, 46.876802], [3.335058, 2.867751, 30.359974], [3.335058, 2.867751, 38.618388], [3.335058, 2.867751, 46.876802], [0.002172, 5.836942, 24.166164], [0.002172, 5.836942, 32.424578], [0.002172, 5.836942, 40.682992], [2.925173, 2.913942, 24.166164], [2.925173, 2.913942, 32.424578], [2.925173, 2.913942, 40.682992], [2.923, 2.923, 0.0], [0.002172, 5.836942, 28.295371], [0.002172, 5.836942, 36.553785], [0.002172, 5.836942, 44.812199], [2.925173, 2.913942, 28.295371], [2.925172, 2.913942, 36.553785], [2.925173, 2.913942, 44.812199], [2.968616, 5.763855, 26.230767], [2.968616, 5.763855, 34.489181], [2.968616, 5.763855, 42.747595], [5.80473, 2.840855, 26.230767], [5.80473, 2.840855, 34.489181], [5.80473, 2.840855, 42.747595], [2.88173, 0.064028, 22.10156], [2.88173, 0.064028, 30.359974], [2.88173, 0.064028, 38.618388], [2.88173, 0.064028, 46.876802], [0.045615, 2.987028, 30.359974], [0.045615, 2.987028, 38.618388], [0.045615, 2.987028, 46.876802]]}, "structure_after_relaxing_A": {"symbols": ["O", "O", "O", "O", "O", "O", "O", "O", "O", "O", "O", "O", "O", "O", "O", "O", "O", "O", "O", "O", "O", "O", "O", "O", "O", "O", "O", "O", "O", "O", "O", "O", "O", "In", "In", "In", "Sc", "Sc", "Sc", "Sc", "Sc", "Sc", "Sc", "Sc", "La", "La", "La", "La", "La", "La", "La", "La", "La", "La", "La", "O", "O", "O", "O", "O", "O", "O", "O", "O", "O", "O", "O", "O", "O", "O", "O", "O", "O", "O", "O", "O", "O", "O", "O", "O", "O", "O", "O", "O", "O", "O", "O", "O", "O", "O", "O", "O", "O", "O", "Zr", "Zr", "Zr", "Zr", "Zr", "Zr", "Zr", "Zr", "Zr", "Zr", "Zr", "Zr", "Zr", "Pb", "Pb", "Pb", "Pb", "Pb", "Pb", "Pb", "Pb", "Pb", "Pb", "Pb", "Pb", "Pb"], "cell": [[5.846, 0.0, 0.0], [0.0, 5.846, 0.0], [0.002172, -0.009058, 48.941406]], "positions": [[1.142685, 1.850349, 48.700967], [1.203847, 1.773755, 7.601319], [1.199576, 1.773098, 15.635627], [4.072337, 1.190838, 8.480791], [4.060159, 1.177968, 16.510816], [1.834476, 4.703211, 48.705173], [1.775243, 4.648574, 7.593071], [1.773462, 4.64596, 15.634151], [4.643732, 4.065657, 8.472544], [4.638257, 4.066859, 16.516958], [0.588568, 0.206864, 2.057184], [0.617262, 0.213773, 10.079916], [0.610962, 0.209638, 18.116631], [2.352273, 3.109557, 2.025942], [2.32314, 3.130752, 10.051175], [2.339034, 3.121043, 18.085407], [1.208847, 1.731192, 4.449131], [1.209985, 1.720199, 12.484357], [1.115516, 1.79183, 20.439476], [4.134051, 1.206257, 3.613825], [4.133692, 1.193715, 11.633584], [4.142234, 1.222517, 19.6535], [1.722959, 4.652679, 4.430086], [1.714678, 4.642402, 12.47721], [1.646797, 4.587065, 20.443742], [4.633115, 4.122023, 3.617661], [4.638385, 4.115919, 11.626436], [4.61676, 4.133046, 19.706725], [5.23146, 5.625548, 6.000835], [5.231107, 5.622345, 14.030877], [3.524795, 2.707817, 6.031805], [3.52523, 2.705365, 14.059619], [3.458632, 2.961476, 22.134701], [0.007853, -0.002984, -0.019407], [0.00079, 5.842706, 8.036931], [-0.003175, 5.844086, 16.075375], [2.92379, 2.919706, 8.036931], [2.925633, 2.911578, 16.073819], [-0.003802, 5.84727, 4.022939], [0.001185, 5.841059, 12.055397], [-0.01058, 5.862644, 20.089266], [2.933761, 2.924089, 4.044048], [2.924185, 2.918059, 12.055397], [2.897826, 2.861489, 20.086632], [2.966986, 5.59434, 2.046398], [2.982582, 5.584239, 10.060378], [2.977535, 5.566006, 18.098465], [5.798806, 2.67228, 2.034589], [5.799656, 2.666331, 10.056956], [5.803841, 2.678507, 18.110791], [2.867389, 0.253904, 6.020473], [2.865787, 0.251878, 14.050415], [0.047703, 3.174783, 6.022737], [0.048713, 3.169787, 14.053838], [0.024817, 3.178366, 22.028246], [1.202475, 1.70237, 23.777844], [1.270914, 1.643126, 32.112163], [1.278904, 1.636882, 40.376055], [4.178712, 1.272785, 24.490361], [4.193915, 1.261758, 32.736993], [4.19795, 1.269915, 40.97387], [4.128183, 1.294563, 0.484013], [1.563755, 4.503089, 23.760908], [1.656431, 4.566126, 32.112163], [1.651001, 4.562758, 40.349132], [4.562344, 4.189425, 24.459213], [4.579431, 4.184758, 32.736993], [4.563349, 4.198305, 40.976035], [4.561806, 4.152886, 0.508037], [0.414125, -0.145295, 26.219803], [0.412058, 0.037132, 34.489181], [0.411511, -0.12608, 42.738963], [2.534552, 3.074732, 26.22094], [2.515288, 2.960133, 34.489181], [2.53565, 3.065549, 42.739905], [1.285165, 1.63157, 28.581877], [1.270914, 1.643126, 36.8662], [1.267387, 1.652296, 45.075258], [4.198741, 1.273714, 28.011665], [4.193914, 1.261758, 36.24137], [4.21854, 1.295682, 44.510039], [1.636198, 4.555407, 28.61241], [1.656431, 4.566126, 36.8662], [1.648653, 4.558187, 45.110236], [4.541591, 4.223836, 27.963641], [4.579431, 4.184758, 36.24137], [4.545917, 4.214936, 44.465366], [5.405455, 5.648367, 22.142017], [5.457986, 5.711993, 30.353415], [5.438288, 5.790751, 38.618388], [5.430492, 5.666642, 46.841113], [3.334919, 2.995776, 30.355895], [3.335058, 2.867751, 38.618388], [3.333292, 3.049432, 46.874001], [-0.019618, 5.908227, 24.157027], [0.002172, 5.836942, 32.424578], [-0.003011, 5.86223, 40.679923], [2.916263, 2.889419, 24.138527], [2.925173, 2.913942, 32.424578], [2.926456, 2.8987, 40.670556], [2.898307, 2.889214, -0.025937], [0.003968, 5.878756, 28.289396], [0.002172, 5.836942, 36.553785], [-0.000733, 5.874709, 44.808172], [2.921031, 2.885839, 28.291061], [2.925172, 2.913942, 36.553785], [2.923722, 2.873925, 44.79145], [2.972583, 5.662105, 26.259101], [2.968616, 5.763855, 34.489181], [2.943964, 5.656703, 42.739679], [5.797092, 3.063391, 26.20939], [5.80473, 2.840855, 34.489181], [5.794383, 3.011345, 42.746113], [2.852044, -0.025627, 22.01855], [2.879222, -0.055915, 30.348705], [2.88173, 0.064028, 38.618388], [2.90333, -0.129803, 46.851288], [0.036011, 3.052634, 30.363971], [0.045615, 2.987028, 38.618388], [0.031118, 3.070224, 46.838145]]}}, "run_times": ["r²SCAN relaxation of a strained layer in the DFT code, 4 runs (20 atoms): 27 to 81 s each on 16 vCPUs (AMD EPYC, Intel Xeon).", "r²SCAN bands and permittivity of a strained layer in the DFT code, 2 runs (20 atoms): 106 to 163 s each on 16 vCPUs (Intel Xeon).", "r²SCAN, HSE06, dielectric-dependent hybrid and spin–orbit levels of a strained layer in the DFT code, 2 runs (20 atoms): 105 to 317 s each on 16 vCPUs (AMD EPYC, Intel Xeon).", "r²SCAN relaxation of the superlattice (120 atoms): 331 s on 16 vCPUs (Intel Xeon)."]}